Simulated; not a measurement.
{"formula": "K3ZnH5", "space_group": "I4/mcm", "property": "surface energy and band edges", "of": {"face": "(1 0 1)", "termination": "half a plane of H, with H at 0.23 Å and K at 1.11 Å beneath it as cut"}, "method": {"name": "r²SCAN on a slab, with HSE06 for the band edges that are marked so", "program": "dft", "known_error": "In our tests on ten faces, ionisation energies were on average 0.4 eV off in HSE06 and 0.8 in r²SCAN, and up to 1.1 and 1.7 too low (MgO), and seven faces' affinities 0.3 and 0.4 eV off on average, and up to 0.9 and 1.2; the surface energy is untested."}, "notes": ["The band edges are the crystal's own, and leave out the face's states in the gap.", "The cut leaves half of one plane on each side, and a face that ends in a whole plane can have very different values.", "The cut breaks 26.0 K–H (2.74 to 3.11 Å) bonds per nm², for the two new faces together.", "The slab is bare and stoichiometric. A learned potential (PET-OMat) chose its cut and starting positions, from which r²SCAN relaxed it, with its middle held. A reconstruction may have been missed.", "The remaining notes are on the crystal's structure and ground state.", "The gap in r²SCAN is typically 20 to 30% too narrow, by our tests."], "caution": "Some of these results are doubtful; see the notes after them.", "values": {"surface_energy_J_per_m2": 0.33, "ionisation_energy_eV": 4.89, "electron_affinity_eV": 0.72, "ionisation_energy_hse06_eV": 5.38, "electron_affinity_hse06_eV": 0.56, "gap_at_face_eV": 2.87, "filled_surface_states_above_valence_top_eV": 0.83, "empty_surface_states_below_conduction_bottom_eV": 0.48, "tensile_surface_stress_averaged_over_directions_N_per_m": 0.0, "outer_atoms_move_out_from_slab_middle_A": {"H": -0.19}}, "structure": {"cell": {"a": 7.462, "c": 11.124}, "sites": [["K", "4a", 0, 0, 0.25], ["K", "8h", 0.179, 0.679, 0], ["Zn", "4b", 0, 0.5, 0.25], ["H", "4c", 0, 0, 0], ["H", "16l", 0.125, 0.625, 0.3379]], "relaxed_in": "r²SCAN", "starting_structure": "a measured one, of the deuterated compound, from the Crystallography Open Database", "slab": {"atoms": 108, "thickness_A": 18.6, "surface_cell": {"a": 7.67, "b": 13.04, "gamma": 91.8}}}, "ground_state": {"method": "r²SCAN", "program": "dft", "energy_above_hull_meV_per_atom": 0, "magnetic_order": "none"}, "notes_on_the_results": {"notes": ["The lowest of the face's empty states lies only 1.20 eV under the vacuum level, and so may reach well outside the face."]}, "run_times": {"this_property": ["The learned potential PET-OMat, first guess at the structure, which DFT may not use (18 atoms): 10 s on 4 vCPUs (AMD EPYC).", "The learned potential PET-OMat, screening and relaxations of candidate slabs, 3 runs (at most 128 atoms): from 2.1 min (1 face) to 7.9 min (12 faces) on 16 vCPUs (AMD EPYC), summing to 14 min.", "r²SCAN relaxation in a fixed cell, 8 runs (cell with vacuum): from 13 s (36 atoms, 9 k-points, 4 steps) to 50 s (108 atoms, 6 k-points, 4 steps) on 16 vCPUs (AMD EPYC), summing to 3.6 min.", "r²SCAN single point, 14 runs: from 8 s (36 atoms, 24 k-points) to 4.2 min (108 atoms, 32 k-points, cell with vacuum) on 16 vCPUs, summing to 9.4 min.", "r²SCAN single point, 6 runs: from 11 s (18 atoms, 45 k-points) to 39 s (54 atoms, 4 k-points, cell with vacuum) on 4 vCPUs (AMD EPYC), summing to 2.4 min.", "r²SCAN single point with band energies, 4 runs (cell with vacuum): from 31 s (54 atoms, 9 k-points, bands at 13 k-points) to 93 s (108 atoms, 6 k-points, bands at 17 k-points) on 16 vCPUs, summing to 3.5 min.", "r²SCAN single point with band energies, 2 runs (18 atoms, bands at 1 k-point): 6 s (16 k-points) and 6 s (3×3×3 k-mesh) on 4 vCPUs (AMD EPYC).", "HSE06 single point with band energies (18 atoms, 16 k-points, bands at 2 k-points): 11 s on 16 vCPUs (AMD EPYC).", "HSE06 single point, 4 runs (cell with vacuum): from 26 s (36 atoms, 4 k-points) to 60 s (54 atoms, 4 k-points) on 16 vCPUs (AMD EPYC), summing to 2.7 min.", "Together these used 9.1 vCPU-hours.", "These runs were for 5 cuts of its faces together."]}}